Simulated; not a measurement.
{"molecule": "CuF(dmap)", "what": "How (1-dimethylamino-2-propoxo)fluorocopper ionises, takes up an electron and breaks into ions, in the gas", "formula": "C5H12CuFNO", "ligands": {"dmap": "1-dimethylamino-2-propoxo"}, "about": "Each species is calculated as one molecule in vacuum, in its lowest form found. Molecules are chosen to fill series, and some have never been made.", "series": ["The ions of Cu(dmap)X, in the gas", "The ions of CuFX, in the gas", "The ions of CuF₂₋ₙ(dmap)ₙ, in the gas", "Ions by the loss of X from Cu(dmap)X, in the gas", "Ions by the loss of F from CuFX, in the gas", "Ions by the loss of dmap from Cu(dmap)X, in the gas", "Ions by the loss of X from CuFX, in the gas"], "method": {"program": "PySCF 2.15.1, with density fitting. Our own code converges most of its orbitals, by direct minimisation, moves the atoms, and does some of its sums in a faster order.", "structures": "Relaxed in ωB97X-D3(BJ) and def2-TZVP (def2-SVP on C and H past 12 atoms), with core potentials beyond Kr, and with diffuse s and p functions for an anion. Differences of its forces gave the harmonic vibrations. Hirshfeld's charges and spins rest on spherical, spin-restricted Hartree–Fock atoms in their ground configurations, with fractional fillings.", "search": "A neutral's shapes, conformers and spins were searched with the learned potential OrbMol-v2, and then with DFT. Each ion was relaxed in its likely spins, first in def2-SVP, from the neutral's structure, from forms that the potential proposed and, with up to 8 atoms, from stretched and bent ones. dmap⁺ also started with a hydrogen moved on to the radical's N, O or S. An ion is given in the lowest form that any start reached, even if its bonds changed. Other isomers weren't searched for, and may lie lower. For CuF(dmap)⁺, a low form with other bonds that the search had passed over was then tried in ωB97M-V. Whatever its spin, such a further form is given only if, with the shared terms, it's over 0.05 eV below the first in ωB97M-V, and below it in another functional too.", "energies": "Differences of single points on those structures, with all electrons and scalar relativity (X2C), in x2c-TZVPPall with diffuse s, p and d functions (on H, x2c-TZVPall with a diffuse s). Each electronic state is the lowest found in ωB97X-D3(BJ), and the other methods start from it. Open shells are unrestricted, and so is a singlet where that was found to lower it. The main method is ωB97M-V, whose VV10 term is added after convergence, and B2GP-PLYP is a double hybrid. Each species has the spin that is lowest in ωB97M-V, unless all three other functionals put another lower. PBE0, and r²SCAN more so, tend to spread a hole or an extra electron too widely, which makes such ions too stable. An anion counts only if it holds its electron, in ωB97M-V and at its own structure, since the energy of one that doesn't depends on the basis.", "shared_terms": "Every method's value includes the same spin–orbit shift, from two-component X2C with Boettger's screening, in a split-valence basis, with 30% exact and 70% non-collinear Slater exchange, whose spin part is scaled where a transition metal's spin would otherwise change. In tests that scaling itself lowered a state by up to 0.14 eV (2% of an ionisation energy), and which states had it isn't recorded. The shift can also miss much of a degenerate level's lowering, which matters most in small radicals of heavy metals. Adiabatic values and thresholds are for 0 K, with the same unscaled zero-point energies. Vertical ones have none. An affinity is positive where the anion lies below the neutral.", "neutrals_whose_search_was_refined_in_PBE0-D3(BJ)_in_dft": ["CuF(dmap)", "Cu(dmap)", "CuF", "dmap"]}, "checks_against_measurements": ["On 24 measured vertical ionisation energies of transition metals' compounds (d⁰ and d¹⁰ halides and oxides, metallocenes and two carbonyls), ωB97M-V is off by a mean of 0.22 eV (2.3%), which passes the limit of 5% that was set beforehand, as do its trends. It had no case like this one, so this counts as unchecked.", "On 23 measured adiabatic ionisation energies of transition metals' compounds (small oxides, carbonyls, Cp compounds and three monofluorides), ωB97M-V is off by a mean of 0.22 eV (2.9%), which passes the limit of 5% that was set beforehand, as do its trends. It had no case like this one, so this counts as unchecked.", "On 36 measured adiabatic electron affinities of transition metals' compounds (mostly oxides and carbonyls, with only two halides), ωB97M-V is off by a mean of 0.20 eV (9.8%), which passes the limit of 12% that was set beforehand, as do its trends. It had no case like this one, so this counts as unchecked.", "On 14 measured vertical detachment energies (two thirds of them of metal halides' closed-shell anions), ωB97M-V is off by a mean of 0.13 eV (2.7%), but that is too few to judge. It gave no value for 1 more. Its mean signed error is -2.0%, and its largest is 0.22 eV. Its differences between related molecules are 17% off, and 5 of the 5 that are clearly not zero have the right sign. The other methods' mean errors are PBE0-D3(BJ) 11.1% on 14, r²SCAN-D4 15.0% on 14, B2GP-PLYP-D3(BJ) 5.4% on 14, CCSD(T) 1.2% on 14.", "On 16 measured thresholds of dissociative ionisation (of halomethanes, three hydrides and three carbonyls), ωB97M-V is off by a mean of 0.25 eV (2.1%), which passes the limit of 3% that was set beforehand, as do its trends. It had no case like this one, so this counts as unchecked.", "Vertical affinities and the other thresholds have no check of their own."], "check_of_the_search": "120 of these molecules, of up to 25 atoms, were drawn at random and calculated again from other starts, with twice the search. Of 63 main-group ones, 59 kept their ionisation energies and adiabatic affinity within 0.05 eV (about 0.5% of an ionisation energy), and in 1 a value changed by over 0.2 eV or only one search found the ion. Of 57 with a transition metal, 54 kept their ionisation energies and adiabatic affinity within 0.05 eV (about 0.5% of an ionisation energy), and in none a value changed by over 0.2 eV or only one search found the ion.", "check_in_a_second_code": "Psi4 1.11 repeated ωB97M-V's single points for 56 small molecules drawn at random, from its own first guess and with no search for the electronic state. Of 99 adiabatic ionisation energies and affinities, 88 agree within 0.02 eV (about 0.2% of an ionisation energy, or 1% of an affinity), and 9 differ by over 0.1 eV. In 8 of those Psi4's total energies are the higher, as they would be if it stopped in a higher state. The median difference is 0.3 meV. ", "doubts": ["Some of these results are doubtful; see the notes after them."], "ionisation": {"vertical_ionisation_energy": {"eV": {"ωB97M-V": 8.85, "PBE0-D3(BJ)": 8.61, "r²SCAN-D4": 8.22, "B2GP-PLYP-D3(BJ)": 9.03}, "agreement": "They agree on its sign, and span 0.81 eV (9% of ωB97M-V's).", "of_which_eV": {"spin–orbit": 0.0}}, "adiabatic_ionisation_energy": {"eV": {"ωB97M-V": 8.61, "PBE0-D3(BJ)": 8.43, "r²SCAN-D4": 8.16, "B2GP-PLYP-D3(BJ)": 8.74}, "agreement": "They agree on its sign, and span 0.58 eV (7% of ωB97M-V's).", "of_which_eV": {"zero-point": -0.04, "spin–orbit": 0.0}}, "the_ion's_relaxation_from_the_neutral's_structure_in_ωB97M-V_eV": -0.19, "the_orbital_that_is_emptied_in_ωB97M-V": {"percent_on": {"O 2p": 71, "Cu 3d": 10, "H 1s": 9, "C 2p": 5}, "rms_radius_Å": 1.4, "without_that_electron_it_is_a": "triplet"}}, "attachment": {"vertical_electron_affinity": {"eV": {"ωB97M-V": 1.13, "PBE0-D3(BJ)": 0.99, "r²SCAN-D4": 1.1, "B2GP-PLYP-D3(BJ)": 1.79}, "agreement": "They agree on its sign, and span 0.80 eV (71% of ωB97M-V's).", "of_which_eV": {"spin–orbit": 0.0}}, "adiabatic_electron_affinity": {"eV": {"ωB97M-V": 1.82, "PBE0-D3(BJ)": 1.65, "r²SCAN-D4": 1.63, "B2GP-PLYP-D3(BJ)": 2.39}, "agreement": "They agree on its sign, and span 0.76 eV (42% of ωB97M-V's).", "of_which_eV": {"zero-point": 0.11, "spin–orbit": -0.01}}, "anion's_vertical_detachment_energy": {"eV": {"ωB97M-V": 2.55, "PBE0-D3(BJ)": 2.33, "r²SCAN-D4": 2.28, "B2GP-PLYP-D3(BJ)": 3.2}, "agreement": "They agree on its sign, and span 0.92 eV (36% of ωB97M-V's).", "of_which_eV": {"spin–orbit": -0.01}}, "the_ion's_relaxation_from_the_neutral's_structure_in_ωB97M-V_eV": -0.58, "the_extra_electron's_orbital_in_the_relaxed_anion_in_ωB97M-V": {"percent_on": {"Cu 3d": 59, "Cu 4s": 16, "O 2p": 8, "N 2p": 7}, "rms_radius_Å": 1.5, "without_that_electron_it_is_a": "doublet"}}, "breaking": {"a_threshold_is": "The least energy that an electron has to bring, for two parts at rest in their lowest forms. An ion can appear later than that, since no barrier or rate of breaking is calculated, and attachment happens only at the molecule's resonances, which aren't calculated either. A negative threshold means that the step gives out energy. To break a bond into neutrals or an ion pair, an electron usually has to excite the molecule first, which can take several eV more than the energy given. Only the breaks that are listed were calculated, and another, such as one within a ligand or the loss of H2 or HX, may need less.", "breaks": [{"parts": [{"species": "Cu(dmap)", "name": "(1-dimethylamino-2-propoxo)copper", "spins": {"Cu(dmap)": "singlet", "Cu(dmap)⁺": "doublet", "Cu(dmap)⁻": "doublet"}, "in_ωB97M-V_eV": {"adiabatic ionisation energy": 7.05, "adiabatic electron affinity": 0.37}}, {"species": "F", "name": "fluorine atom", "spins": {"F": "doublet", "F⁺": "triplet", "F⁻": "singlet"}, "in_ωB97M-V_eV": {"adiabatic ionisation energy": 17.43, "adiabatic electron affinity": 3.34}}], "thresholds": [{"bond dissociation energy at 0 K": "CuF(dmap) → Cu(dmap) + F", "eV": {"ωB97M-V": 4.49, "PBE0-D3(BJ)": 4.56, "r²SCAN-D4": 4.88, "B2GP-PLYP-D3(BJ)": 3.93}, "agreement": "They agree on its sign, and span 0.95 eV (21% of ωB97M-V's).", "of_which_eV": {"zero-point": -0.09, "spin–orbit": 0.0}}, {"dissociative ionisation": "e⁻ + CuF(dmap) → Cu(dmap)⁺ + F + 2 e⁻", "eV": {"ωB97M-V": 11.53, "PBE0-D3(BJ)": 11.38, "r²SCAN-D4": 11.53, "B2GP-PLYP-D3(BJ)": 11.55}, "agreement": "They agree on its sign, and span 0.17 eV (1% of ωB97M-V's).", "of_which_eV": {"zero-point": -0.05, "spin–orbit": 0.0}, "dissociation_energy_of_CuF(dmap)⁺_into_these_in_ωB97M-V_eV": 2.92}, {"dissociative ionisation": "e⁻ + CuF(dmap) → Cu(dmap) + F⁺ + 2 e⁻", "eV": {"ωB97M-V": 21.92, "PBE0-D3(BJ)": 21.99, "r²SCAN-D4": 22.41, "B2GP-PLYP-D3(BJ)": 21.3}, "agreement": "They agree on its sign, and span 1.11 eV (5% of ωB97M-V's).", "of_which_eV": {"zero-point": -0.09, "spin–orbit": 0.0}, "dissociation_energy_of_CuF(dmap)⁺_into_these_in_ωB97M-V_eV": 13.3}, {"dissociative attachment": "e⁻ + CuF(dmap) → Cu(dmap)⁻ + F", "eV": {"ωB97M-V": 4.11, "PBE0-D3(BJ)": 4.05, "r²SCAN-D4": 4.24, "B2GP-PLYP-D3(BJ)": 3.58}, "agreement": "They agree on its sign, and span 0.66 eV (16% of ωB97M-V's).", "of_which_eV": {"zero-point": -0.16, "spin–orbit": 0.0}, "dissociation_energy_of_CuF(dmap)⁻_into_these_in_ωB97M-V_eV": 5.93}, {"dissociative attachment": "e⁻ + CuF(dmap) → Cu(dmap) + F⁻", "eV": {"ωB97M-V": 1.15, "PBE0-D3(BJ)": 1.34, "r²SCAN-D4": 1.6, "B2GP-PLYP-D3(BJ)": 0.58}, "agreement": "They agree on its sign, and span 1.02 eV (89% of ωB97M-V's).", "of_which_eV": {"zero-point": -0.09, "spin–orbit": 0.01}, "dissociation_energy_of_CuF(dmap)⁻_into_these_in_ωB97M-V_eV": 2.97}, {"ion pair": "e⁻ + CuF(dmap) → Cu(dmap)⁺ + F⁻ + e⁻", "eV": {"ωB97M-V": 8.2, "PBE0-D3(BJ)": 8.16, "r²SCAN-D4": 8.25, "B2GP-PLYP-D3(BJ)": 8.2}, "agreement": "They agree on its sign, and span 0.09 eV (1% of ωB97M-V's).", "of_which_eV": {"zero-point": -0.05, "spin–orbit": 0.0}}]}, {"parts": [{"species": "CuF", "name": "copper monofluoride", "spins": {"CuF": "singlet", "CuF⁺": "doublet", "CuF⁻": "doublet"}, "in_ωB97M-V_eV": {"adiabatic ionisation energy": 10.36, "adiabatic electron affinity": 1.19}}, {"species": "dmap", "name": "1-dimethylamino-2-propoxyl radical", "spins": {"dmap": "doublet", "dmap⁺": "singlet", "dmap⁻": "singlet"}, "in_ωB97M-V_eV": {"adiabatic ionisation energy, to dmap⁺ (rearranged)": 4.3, "adiabatic electron affinity": 1.8}, "notes": ["dmap⁺ has 1 stretched or broken C–H bond (2.26 Å) and 1 new N–H contact at a bonding distance (1.04 Å).", "In the search's def2-SVP, the lowest form with the neutral's bonds is a triplet 3.4 eV higher, which may not be a minimum."]}], "thresholds": [{"bond dissociation energy at 0 K": "CuF(dmap) → CuF + dmap", "eV": {"ωB97M-V": 3.39, "PBE0-D3(BJ)": 3.4, "r²SCAN-D4": 3.59, "B2GP-PLYP-D3(BJ)": 3.08}, "agreement": "They agree on its sign, and span 0.51 eV (15% of ωB97M-V's).", "of_which_eV": {"zero-point": -0.15, "spin–orbit": 0.01}}, {"dissociative ionisation": "e⁻ + CuF(dmap) → CuF⁺ + dmap + 2 e⁻", "eV": {"ωB97M-V": 13.75, "PBE0-D3(BJ)": 13.67, "r²SCAN-D4": 13.87, "B2GP-PLYP-D3(BJ)": 14.04}, "agreement": "They agree on its sign, and span 0.37 eV (3% of ωB97M-V's).", "of_which_eV": {"zero-point": -0.14, "spin–orbit": -0.01}, "dissociation_energy_of_CuF(dmap)⁺_into_these_in_ωB97M-V_eV": 5.14}, {"dissociative ionisation": "e⁻ + CuF(dmap) → CuF + dmap⁺ (rearranged) + 2 e⁻", "eV": {"ωB97M-V": 7.69, "PBE0-D3(BJ)": 7.86, "r²SCAN-D4": 8.22, "B2GP-PLYP-D3(BJ)": 7.24}, "agreement": "They agree on its sign, and span 0.98 eV (13% of ωB97M-V's).", "of_which_eV": {"zero-point": -0.02, "spin–orbit": 0.01}, "dissociation_energy_of_CuF(dmap)⁺_into_these_in_ωB97M-V_eV": -0.92}, {"dissociative attachment": "e⁻ + CuF(dmap) → CuF⁻ + dmap", "eV": {"ωB97M-V": 2.2, "PBE0-D3(BJ)": 2.07, "r²SCAN-D4": 2.07, "B2GP-PLYP-D3(BJ)": 1.83}, "agreement": "They agree on its sign, and span 0.37 eV (17% of ωB97M-V's).", "of_which_eV": {"zero-point": -0.16, "spin–orbit": 0.01}, "dissociation_energy_of_CuF(dmap)⁻_into_these_in_ωB97M-V_eV": 4.02}, {"dissociative attachment": "e⁻ + CuF(dmap) → CuF + dmap⁻", "eV": {"ωB97M-V": 1.6, "PBE0-D3(BJ)": 1.78, "r²SCAN-D4": 2.02, "B2GP-PLYP-D3(BJ)": 1.19}, "agreement": "They agree on its sign, and span 0.83 eV (52% of ωB97M-V's).", "of_which_eV": {"zero-point": -0.2, "spin–orbit": 0.01}, "dissociation_energy_of_CuF(dmap)⁻_into_these_in_ωB97M-V_eV": 3.41}, {"ion pair": "e⁻ + CuF(dmap) → CuF⁻ + dmap⁺ (rearranged) + e⁻", "eV": {"ωB97M-V": 6.5, "PBE0-D3(BJ)": 6.53, "r²SCAN-D4": 6.7, "B2GP-PLYP-D3(BJ)": 5.99}, "agreement": "They agree on its sign, and span 0.71 eV (11% of ωB97M-V's).", "of_which_eV": {"zero-point": -0.03, "spin–orbit": 0.01}}]}], "notes": ["In ωB97M-V the lowest dissociative ionisation here is e⁻ + CuF(dmap) → CuF + dmap⁺ (rearranged) + 2 e⁻, at 7.69 eV. It's the lowest in the other methods too.", "Of the thresholds given, the lowest whose ion keeps its own bonds is e⁻ + CuF(dmap) → Cu(dmap)⁺ + F + 2 e⁻, at 11.53 eV.", "In ωB97M-V the form found of CuF(dmap)⁺ lies 0.92 eV above CuF and dmap⁺ (rearranged), so it's at best metastable, and a loose complex of those would be lower.", "In ωB97M-V the lowest dissociative attachment here is e⁻ + CuF(dmap) → Cu(dmap) + F⁻, at 1.15 eV. It's the lowest in the other methods too."]}, "structures": [{"species": "CuF(dmap)", "spin": "doublet", "⟨S²⟩_in_ωB97M-V": 0.75, "in_ωB97X-D3(BJ)": {"parts": [{"part": "Cu", "count": 1, "Hirshfeld_charge_e": 0.62, "Hirshfeld_spin": 0.7}, {"part": "F", "count": 1, "distances_Å": {"Cu–F": 1.785}, "Hirshfeld_charge_e": -0.47, "Hirshfeld_spin": 0.05}, {"part": "dmap", "count": 1, "distances_Å": {"Cu–O": 1.805, "Cu–N": 2.019}, "Hirshfeld_charge_e": -0.15, "Hirshfeld_spin": 0.25}], "angles_degrees": {"F–Cu–N": [104], "F–Cu–O": [166], "N–Cu–O": [89]}, "zero_point_energy_eV": 4.795, "atoms_Å": "Cu 0.000 0.000 0.000; F -0.739 0.930 1.332; O 0.352 -1.104 -1.384; C 1.714 -1.165 -1.710; C 1.899 -1.520 -3.182; C 2.361 0.186 -1.383; N 1.919 0.628 -0.038; C 2.016 2.083 0.146; C 2.624 -0.076 1.044; H 2.221 -1.951 -1.107; H 1.418 -0.759 -3.817; H 1.421 -2.488 -3.390; H 2.965 -1.591 -3.452; H 3.466 0.165 -1.439; H 1.991 0.930 -2.106; H 3.070 2.412 0.109; H 1.451 2.591 -0.647; H 1.572 2.350 1.114; H 3.697 0.186 1.044; H 2.178 0.210 2.007; H 2.521 -1.161 0.914"}}, {"species": "CuF(dmap)⁺", "spin": "triplet", "⟨S²⟩_in_ωB97M-V": 2.01, "spins_relaxed": ["singlet", "triplet", "quintet"], "electronic_energies_of_other_low_spins_over_this_one_eV": {"singlet": {"ωB97M-V": 0.05, "PBE0-D3(BJ)": 0.06, "r²SCAN-D4": 0.1, "B2GP-PLYP-D3(BJ)": 0.05, "note": "This is a mixture of spins (⟨S²⟩ is 1.00 in ωB97M-V), so the pure singlet's gap may differ much. It's probably about twice as large."}}, "starts_relaxed": {"by the learned potential": 60, "by DFT": 6}, "in_ωB97X-D3(BJ)": {"parts": [{"part": "Cu", "count": 1, "Hirshfeld_charge_e": 0.72, "Hirshfeld_spin": 0.7}, {"part": "F", "count": 1, "distances_Å": {"Cu–F": 1.734}, "Hirshfeld_charge_e": -0.38, "Hirshfeld_spin": 0.13}, {"part": "dmap", "count": 1, "distances_Å": {"Cu–O": 1.907, "Cu–N": 1.986}, "Hirshfeld_charge_e": 0.65, "Hirshfeld_spin": 1.17}], "angles_degrees": {"F–Cu–N": [103], "F–Cu–O": [169], "N–Cu–O": [88]}, "zero_point_energy_eV": 4.752, "atoms_Å": "Cu 0.000 0.000 0.000; F -0.646 0.925 1.318; O 0.395 -1.217 -1.414; C 1.734 -1.200 -1.784; C 1.937 -1.600 -3.243; C 2.397 0.118 -1.366; N 1.908 0.550 -0.037; C 2.011 2.020 0.146; C 2.581 -0.159 1.079; H 2.122 -2.045 -1.151; H 1.513 -0.831 -3.906; H 1.450 -2.562 -3.451; H 3.013 -1.693 -3.451; H 3.495 0.026 -1.372; H 2.119 0.889 -2.101; H 3.069 2.326 0.111; H 1.454 2.531 -0.650; H 1.572 2.286 1.116; H 3.648 0.115 1.107; H 2.102 0.133 2.024; H 2.491 -1.247 0.955"}}, {"species": "CuF(dmap)⁻", "spin": "singlet", "spins_relaxed": ["singlet", "triplet"], "starts_relaxed": {"by the learned potential": 24, "by DFT": 4}, "in_ωB97X-D3(BJ)": {"parts": [{"part": "Cu", "count": 1, "Hirshfeld_charge_e": 0.18}, {"part": "F", "count": 1, "distances_Å": {"Cu–F": 1.844}, "Hirshfeld_charge_e": -0.55}, {"part": "dmap", "count": 1, "distances_Å": {"Cu–O": 1.874, "Cu–N": 2.616}, "Hirshfeld_charge_e": -0.63}], "angles_degrees": {"F–Cu–N": [104], "F–Cu–O": [177], "N–Cu–O": [79]}, "zero_point_energy_eV": 4.683, "atoms_Å": "Cu 0.000 0.000 0.000; F -0.441 0.988 1.493; O 0.353 -1.024 -1.530; C 1.645 -1.422 -1.774; C 1.791 -1.909 -3.226; C 2.677 -0.299 -1.525; N 2.597 0.253 -0.185; C 3.122 1.590 -0.060; C 3.085 -0.629 0.849; H 1.946 -2.288 -1.127; H 1.546 -1.087 -3.921; H 1.075 -2.726 -3.409; H 2.811 -2.275 -3.448; H 3.711 -0.660 -1.753; H 2.442 0.514 -2.232; H 4.229 1.644 -0.207; H 2.643 2.247 -0.803; H 2.883 1.988 0.939; H 4.186 -0.807 0.777; H 2.861 -0.195 1.837; H 2.573 -1.600 0.791"}}], "notes_on_the_results": {"doubts": ["The double hybrid lies 0.66 eV outside the other functionals' range for the vertical electron affinity (and over 0.6 eV for the anion's vertical detachment energy and 1 threshold). Either side may be wrong, as where one determinant describes a species badly.", "The singlet of CuF(dmap)⁺ lies too close to its triplet to be sure of its spin."]}, "run_times": ["ωB97X-D3(BJ) relaxations of a neutral species, with its vibrations, and its single points in four functionals and with spin–orbit coupling, and its ions at that structure, its Hartree–Fock orbitals and its dipole in small fields, in PySCF, 3 runs (19 to 21 atoms): 1,420 to 2,052 s each on 8 vCPUs (AMD EPYC).", "search over the ions' shapes, conformers and spins, with the learned potential OrbMol-v2, 3 runs (19 to 21 atoms): 42 to 360 s each on 4 vCPUs (AMD EPYC).", "ωB97X-D3(BJ) relaxations of a cation, with its vibrations, and its single points in four functionals and with spin–orbit coupling, in PySCF, 3 runs (19 to 21 atoms): 939 to 2,877 s each on 8 vCPUs (AMD EPYC).", "ωB97X-D3(BJ) relaxations of an anion, with its vibrations, and its single points in four functionals and with spin–orbit coupling, in PySCF, 3 runs (19 to 21 atoms): 737 to 1,909 s each on 8 vCPUs (AMD EPYC, Intel Xeon).", "ωB97X-D3(BJ) relaxations of a cation, with a single point in ωB97M-V, in PySCF (21 atoms): 148 s on 8 vCPUs (AMD EPYC).", "ωB97X-D3(BJ) relaxations of a neutral species, with its vibrations, and its single points in four functionals and with spin–orbit coupling, and its ions at that structure, its Hartree–Fock orbitals and its dipole in small fields, in PySCF, 2 runs (1 to 2 atoms): 14 to 63 s each on 4 vCPUs (AMD EPYC, Intel Xeon).", "ωB97X-D3(BJ) relaxations of a cation, with its vibrations, and its single points in four functionals and with spin–orbit coupling, in PySCF, 2 runs (1 to 2 atoms): 10 to 90 s each on 4 vCPUs (AMD EPYC).", "ωB97X-D3(BJ) relaxations of an anion, with its vibrations, and its single points in four functionals and with spin–orbit coupling, in PySCF, 2 runs (1 to 2 atoms): 13 to 85 s each on 4 vCPUs (AMD EPYC)."]}